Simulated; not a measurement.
{"film": "amorphous In–Ga–Zn oxide (In:Ga:Zn = 1:3:2)", "defect": "two H in an oxygen vacancy", "method": "Plane-wave PAW DFT in VASP 6.6.1, with the potentials In_d, Ga_d_GW, Zn, O and H, at 450 eV, in a periodic amorphous cell of about 72 metal atoms, made self-consistent at the one k-point (¼, ¼, ¼). Each run begins with a rough one in PBEsol, which in a charged cell gives a BRMIX warning, as it starts from neutral atoms. Every run is a single point at a structure that r²SCAN relaxed in our DFT code, in a cell that a learned potential had quenched. A defect's structure is a minimum from a search about one site. It needn't be the lowest there, nor its charge the stable one. The cell has one defect for about 100 O, and a uniform background cancels any charge. Its O are matched to the perfect film's by the least movement, which also names any vacant site, and a distance from the defect is from the nearest of that site and its H. r²SCAN and LAK are meta-GGAs, and HSE06 is a screened hybrid. A quadrupole coupling, as NMR sees it, is C_Q = eQV_zz/h, where V_zz is the largest principal value in size of the electric field gradient at the nucleus, with the atoms at rest and no spin. η is that tensor's asymmetry, from 0 to 1, and near 1 the sign of C_Q means little. Q is 2.85783 for ²H, −25.58 for ¹⁷O, 772 for ¹¹⁵In, 107 for ⁷¹Ga and 122 for ⁶⁷Zn, in mb (Pyykkö, Mol. Phys. 116, 1328, 2018), the last good to 8%. The cores are frozen, so their polarisation is left out. The atoms described are any H, any hydroxyl's O, the nearest metal to any H on metal and, where electrons are trapped, the nearby metal or pair of metals whose spheres gain most s electrons in r²SCAN. Beside an H, those must also match the metals that hold the electrons in our DFT code. If that leaves no O or no metal, the most changed one is added, which is that within 4 Å whose 1s level the defect moves most, up or down. In, Ga and Zn count as bonded to O within 2.65, 2.35 and 2.5 Å, and to H within 2.45, 2.2 and 2.25, and H to O within 1.3.", "film's_making": "The film is modelled by 8 cubic, periodic and stoichiometric cells of 168 atoms, with no surface and no hydrogen of their own. A learned potential cooled each from a melt, at 10 K/ps from 1,900 to 700 K, at no pressure. r²SCAN relaxed the cells to zero pressure, though a cube keeps a shear stress of about 1 GPa, and aged them: it put a vacancy (neutral, and +2) or a proton at each O, or a hydride beside each metal atom, relaxed, undid that and relaxed again, and kept any form that was over 0.04 eV lower with no O–O or metal–metal bond. A wider search can still find lower ones. A sputtered or ALD film isn't made so, and its structure may differ.", "known_errors": "Against PySCF's r²SCAN with all electrons in 11 small molecules, the gradients at In, Ga and Zn were on average 10 to 12% too small with the usual potentials, and 2 to 4% with semicore ones, which free the next s and p shells. With either they were about 4% too small at O, and 3% too large at H. In four cells of amorphous InGaZnO₄, semicore potentials raised In's by 10%, Ga's by 9% and Zn's by 4%. No value here is corrected for that. In five defects' cells with the usual potentials, a cutoff of 600 eV or four k-points moved an element's in r²SCAN by under 1% on average. No larger cell was tried, and no second code has repeated a film.", "lab_check": "Against seven measured couplings of Zn, Ga and O in crystalline oxides and hydroxides, r²SCAN's median miss was 20%, which misses our bar of 15%, LAK's 20% and HSE06's 18%. r²SCAN's were 20 to 26% too small at three Ga, 43% at the one Zn, and up to 17% too large at three O. With semicore potentials, which we tried afterwards, its median miss was 18%. We found none at In or H, or in a film.", "series": "Quadrupole couplings: pairs of H in oxygen vacancies in amorphous In–Ga–Zn oxide (In:Ga:Zn = 1:3:2)", "cell": {"name": "cell 1, site 145", "atoms_with_no_defect": "In12 Ga36 Zn24 O96", "side_Å": 12.82, "film's_density_g/cm³": 5.48}, "charge": "+2", "hydrogen_is": "one H on metal and a hydroxyl", "metals_about_the_vacant_site_in_the_perfect_film": "Ga2Zn", "atoms_within_4_Å_of_the_defect_or_described_below,_by_their_numbers_in_this_cell,_xyz_in_Å": "the vacant site: -0.40 0.47 0.48; H 167: 0.00 0.00 0.00; H 168: 0.22 3.20 2.37; O 149: 1.06 3.64 2.08; Ga 39: 1.18 0.04 1.02; O 134: -1.96 1.37 0.39; Zn 52: -1.64 -0.29 -0.73; O 86: -1.20 2.32 3.19; Ga 43: -2.09 1.10 2.18; Zn 61: 2.41 3.58 3.49; O 126: 0.85 0.25 2.82; In 7: 1.76 3.16 0.15; O 121: -0.96 -2.41 -0.77; O 105: -1.98 4.31 1.23; O 143: 2.06 -1.58 0.91; O 111: 2.43 1.25 0.46; Zn 56: -0.28 1.78 4.73; O 78: -2.09 -0.71 2.49; O 130: 1.49 2.69 4.99; Zn 58: -2.65 3.73 2.92; Ga 19: -1.81 3.11 -0.20; O 136: -1.61 0.16 -2.62; Ga 12: -1.10 5.95 1.37; O 79: -0.13 3.50 -0.83; O 142: 0.39 -6.20 2.23; O 129: -3.26 -1.33 -0.13; O 160: 1.07 -1.90 -2.70; Ga 13: 0.47 -3.20 -1.52; In 6: 2.25 6.07 1.62; In 10: -0.34 -1.38 3.61; O 76: 3.60 1.98 3.17; O 75: 1.77 5.29 -0.28; O 89: 3.36 -0.50 -1.51; O 123: 3.11 5.34 3.36; Zn 54: -0.17 -0.77 -3.67; In 3: 2.41 0.66 4.29; Ga 42: 1.59 -3.25 1.54; Ga 29: 3.73 -1.41 0.09", "nuclei": [{"nucleus": "²H of atom 167", "is": "an H on metal", "neighbours_(and_how_many_O_each_metal_has)": "Ga at 1.57 Å (3 O), Zn at 1.82 Å (4 O); nearest O at 2.43 and 2.71 Å", "C_Q_MHz": {"r²SCAN": 0.104, "LAK": 0.108, "HSE06": 0.106}, "η": {"r²SCAN": 0.04, "LAK": 0.04, "HSE06": 0.05}}, {"nucleus": "²H of atom 168", "is": "a hydroxyl's H", "neighbours_(and_how_many_O_each_metal_has)": "nearest O at 0.985 and 1.86 Å; its O has Zn at 1.96 Å (4 O), In at 2.11 Å (6 O)", "C_Q_MHz": {"r²SCAN": 0.234, "LAK": 0.233, "HSE06": 0.235}, "η": {"r²SCAN": 0.06, "LAK": 0.06, "HSE06": 0.06}}, {"nucleus": "¹⁷O of atom 149", "is": "a hydroxyl's O", "neighbours_(and_how_many_O_each_metal_has)": "Zn at 1.96 Å (4 O), In at 2.11 Å (6 O); H at 0.985 Å", "from_the_defect_Å": 0.98, "in_the_perfect_film": "Zn at 1.89 Å (4 O), In at 2.03 Å (6 O), In at 2.18 Å (5 O)", "moved_from_there_Å": 0.39, "in_the_perfect_film_in_r²SCAN": {"C_Q_MHz": -2.12, "η": 0.8}, "C_Q_MHz": {"r²SCAN": -5.94, "LAK": -6.09, "HSE06": -6.01}, "η": {"r²SCAN": 0.77, "LAK": 0.68, "HSE06": 0.79}}, {"nucleus": "⁷¹Ga of atom 39", "is": "the nearest metal to an H on metal", "neighbours": "O at 1.83, 1.84 and 1.84 Å; H at 1.57 Å; nearest metal Ga at 3.07 Å", "from_the_defect_Å": 1.57, "in_the_perfect_film": "O at 1.80, 1.82, 1.83 and 1.84 Å; nearest metal Ga at 3.04 Å", "moved_from_there_Å": 0.17, "in_the_perfect_film_in_r²SCAN": {"C_Q_MHz": 8.7, "η": 0.82}, "C_Q_MHz": {"r²SCAN": -12.2, "LAK": -11.9, "HSE06": -12.3}, "η": {"r²SCAN": 0.53, "LAK": 0.56, "HSE06": 0.56}}], "other_atoms_within_4_Å": {"columns": "the atom (and its neighbours), its distance from the defect in Å, C_Q in MHz in the perfect film in r²SCAN, the same here in r²SCAN, LAK and HSE06, and η here in r²SCAN", "rows": ["O 134 (Ga2Zn, was Ga3) 1.81 5.15 5.14 4.79 5.31 0.28", "Zn 52 (4 O and 1 H, was 4 O) 1.82 23.3 14.0 14.2 14.1 0.60", "O 86 (GaZn2) 1.86 4.57 3.51 3.31 3.64 0.84", "Ga 43 (4 O) 2.47 23.0 24.1 24.4 25.3 0.47", "Zn 61 (4 O) 2.48 16.9 -17.1 -17.5 -17.9 0.73", "O 126 (In2Ga) 2.66 3.74 4.61 4.32 4.82 0.60", "In 7 (6 O) 2.70 337 273 269 282 0.35", "O 121 (Ga2Zn) 2.71 4.77 4.79 4.42 5.01 0.62", "O 105 (Ga2Zn) 2.72 5.51 5.74 5.39 5.91 0.67", "O 143 (Ga3) 2.75 5.32 5.55 5.15 5.78 0.14", "O 111 (InGaZn) 2.77 3.48 3.71 3.45 3.89 0.41", "Zn 56 (4 O) 2.80 24.6 -19.4 -19.7 -20.1 0.83", "O 78 (InGa2) 2.87 5.79 5.83 5.50 6.03 0.35", "O 130 (InGaZn2) 2.96 -4.35 -4.40 -4.23 -4.56 0.84", "Zn 58 (4 O) 2.98 15.2 -27.1 -27.2 -28.5 0.58", "Ga 19 (4 O) 3.06 26.4 12.9 12.7 13.2 0.53", "O 136 (InZn3) 3.08 2.19 1.94 1.77 2.03 0.42", "Ga 12 (4 O) 3.21 -22.0 18.2 18.1 -18.9 1.00", "O 79 (InGa2) 3.23 5.06 4.66 4.41 4.81 0.24", "O 142 (In2Ga) 3.43 5.20 5.40 4.91 5.69 0.25", "O 129 (Ga3Zn) 3.44 -1.08 -1.42 -1.42 -1.43 0.39", "O 160 (Ga2Zn) 3.47 5.88 5.94 5.46 6.14 0.20", "Ga 13 (4 O) 3.58 16.4 17.1 17.1 17.9 0.50", "In 6 (4 O, was 5 O) 3.60 153 318 316 332 0.32", "In 10 (5 O) 3.63 218 235 233 248 0.79", "O 76 (InGaZn2) 3.68 2.67 -2.04 -1.92 -2.18 0.85", "O 75 (In3Ga) 3.72 -2.91 2.65 2.54 2.68 0.93", "O 89 (Ga3) 3.72 6.46 6.53 6.12 6.70 0.58", "O 123 (InZn3) 3.73 1.44 2.42 2.22 2.57 0.36", "Zn 54 (4 O) 3.76 22.9 23.7 24.1 23.9 0.75", "In 3 (5 O) 3.86 403 391 385 411 0.22", "Ga 42 (4 O) 3.93 19.4 16.5 16.5 17.1 0.53", "Ga 29 (4 O) 3.98 11.5 9.3 9.4 9.9 0.56"]}, "run_times": ["r²SCAN ground state, with core levels and field gradients, in VASP, 2 runs (168 to 169 atoms): 654 to 764 s each on 16 vCPUs (AMD EPYC, Intel Xeon).", "LAK ground state, with core levels and field gradients, in VASP (169 atoms): 1,032 s on 16 vCPUs (Intel Xeon).", "HSE06 ground state, with core levels and field gradients, in VASP (169 atoms): 4,134 s on 16 vCPUs (AMD EPYC)."]}